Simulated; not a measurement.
{"material": "amorphous SiO₂/largely crystalline HfO₂ with an oxide layer of Ce, at 10.9×10¹⁴ cations/cm²", "family": "thinner and thicker dipole layers between amorphous silica and largely crystalline hafnia", "design": {"dopant": "Ce", "codopant": null, "share": 50, "cations": 12}, "added_cations_1e14_per_cm2": {"Ce": 10.88}, "method": "Learned potentials made this structure. NEP89 quenched the two films, and PET-MAD relaxed them, and then, with every mass set to 25 u, melted the middle of the stack at 5000 K, held it at 3200 K for 4.5 ps, cooled it to 1400 K in 9 ps and then to 100 K, and relaxed it. r²SCAN at 500 eV (PAW, Γ point, dipole correction) then relaxed it for up to 12 steps, towards 0.12 eV/Å. Atoms tagged 0 stayed where the potentials put them, and those tagged 2 moved as one body. The undoped stacks' and crystalline oxides' values were calculated beforehand in the DFT code, with the same PAW files. A threshold shift is the vacuum step of a blank, which is the same stack with a layer of HfO₂, less this stack's. The blank's layer has as many cations as this one. What HSE06 adds to the blank is taken from a blank with eight. No cell was tested for whether bonds still join the silica to the hafnia.", "check_against_measurements": "At this dose the method failed its check. With La, Al and Y, mean shifts from the blank were 0.37 V off, where predicting no shift gives 0.29, though the three came out in the measured order. From the stack with no layer, which wasn't the check's zero, they were 0.20 V off. The measured values were interpolated or scaled from other doses, and the other elements and quantities are unchecked at this one. No measured shift was compared for Ce.", "limits": "There is no silicon channel, gate metal or fixed charge, and the layer was put at the interface by hand. The potentials have no explicit long-range electrostatics. PET-MAD's energies favour large dipoles more than r²SCAN's do, so it probably exaggerates differences between layers. The slab's free faces can set its gap. The melt's height is fixed by an assumed volume for each oxide, which the added thickness mostly repeats.", "note": "This is one small glass. Its step scatters from glass to glass by 0.6 to 1.2 V, depending on the layer, so only the mean of many is a prediction. A state's shares are as the DFT code divides it among the atoms, and another division would give other shares.", "zero_of_the_shifts": "The blank only adds HfO₂ to HfO₂, which should shift nothing, yet its vacuum step lies 0.41 ± 0.05 V from that of the stack with no layer, for an unknown cause. So the zero of these shifts is unsure by about that much, and those from the blank were mostly more negative than the measured ones.", "threshold_shift_of_all_cells_V": {"mean": -0.742, "standard_error": 0.063, "cells": 125, "mean_from_the_stack_with_no_layer": -0.341}, "r2SCAN": {"vacuum_step_hafnia_less_silica_eV": -1.363, "slab_gap_eV": 1.042, "highest_filled_state_shares": {"Si": 0.0, "O": 0.95, "Hf": 0.05, "Ce": 0.0}, "lowest_empty_state_shares": {"Si": 0.0, "O": 0.05, "Hf": 0.0, "Ce": 0.95}, "threshold_shift_V": 0.721, "largest_force_left_eV_per_angstrom": 0.099, "dopants": {"Ce": {"effective_coordination_number": 5.55, "oxygen_bond_angstrom": 2.264, "share_of_its_oxygens_on_Si": 0.41, "share_of_its_oxygens_on_Hf": 0.46}}, "Si_O_Si_bridges": 39, "oxygens_on_one_Si": 18, "O_O_bonds": 0}, "structure_from_the_learned_potentials": {"cell_angstrom": [10.5, 10.5, 31.0], "elements": "Si Si O O Si O Si O Si Si O O O O O O Si O O Si O O Si O O O O O Si O O O O Si O O Si Si O O Si O Si Si O O Si Si O O O O O O Si O O O O O O O Si O O Si O Si Si O O Si O O O O O O Hf O Hf O O O Hf O O O O O O O Hf O O Hf O O O Hf O Hf Hf Hf Hf O Hf O Hf Hf O Hf O O O O O Hf O O Hf Hf O O Hf Hf O O O O O O O O O Hf Hf O O O Hf O Hf Hf O O O O O O Ce O Ce Ce O Ce O O O O Ce O O O O Ce O O O Ce O Ce O Ce Ce Ce Ce O O O", "tags": "010100001110000111011110010011111110011000011100010101100011100111101110222111122111211111221222111121221221211221212112212121111211122211211112111111111111111111111111111111111111", "positions_angstrom": [[4.026, 0.804, 5.976], [6.725, 1.594, 13.994], [7.85, 9.579, 5.13], [8.04, 7.538, 12.282], [6.425, 9.243, 5.887], [7.815, 1.216, 8.343], [9.622, 6.257, 5.805], [5.628, 2.714, 8.623], [0.542, 5.222, 14.397], [2.777, 2.33, 10.676], [0.888, 3.781, 13.776], [0.784, 2.546, 5.285], [5.471, 4.987, 5.336], [0.204, 5.222, 5.104], [9.85, 6.064, 7.423], [0.571, 10.254, 11.496], [7.201, 2.538, 9.024], [1.561, 9.838, 9.11], [6.724, 6.075, 7.397], [7.176, 5.398, 8.771], [10.279, 4.758, 9.669], [3.65, 3.644, 10.17], [0.394, 2.665, 12.74], [9.876, 7.841, 5.458], [8.093, 5.905, 5.295], [2.291, 8.252, 10.816], [2.8, 4.302, 5.224], [1.184, 4.244, 7.297], [7.786, 3.302, 11.96], [7.397, 2.405, 10.646], [1.718, 6.258, 8.966], [2.222, 1.871, 9.223], [10.185, 7.902, 15.688], [4.675, 3.977, 8.954], [5.783, 5.016, 9.561], [3.598, 0.368, 7.509], [8.024, 10.09, 8.253], [2.559, 6.707, 10.305], [9.378, 3.026, 12.252], [4.524, 2.376, 5.82], [1.084, 0.961, 5.588], [5.212, 10.276, 5.503], [9.383, 9.387, 5.699], [0.976, 9.099, 10.406], [0.284, 5.056, 15.944], [3.579, 1.153, 11.444], [1.238, 4.073, 5.685], [2.177, 0.593, 8.298], [4.113, 4.438, 7.476], [7.159, 9.14, 15.499], [6.049, 7.687, 5.489], [9.893, 5.978, 13.536], [2.629, 0.649, 5.107], [7.891, 6.474, 9.707], [3.01, 6.057, 12.943], [6.734, 9.429, 7.489], [9.28, 9.691, 7.304], [1.032, 0.646, 7.176], [7.888, 3.934, 8.51], [1.458, 2.731, 11.529], [10.24, 8.06, 10.458], [10.432, 10.447, 5.006], [4.257, 4.004, 5.919], [1.842, 7.014, 17.311], [7.755, 0.719, 13.125], [0.544, 10.178, 13.153], [8.11, 9.596, 9.744], [0.467, 5.274, 8.317], [8.178, 3.118, 16.165], [0.436, 1.257, 13.555], [1.928, 9.588, 13.731], [6.55, 6.152, 5.802], [5.435, 9.859, 25.182], [7.9, 8.44, 23.839], [2.885, 9.983, 25.295], [4.317, 9.21, 14.864], [8.185, 4.788, 20.397], [0.205, 1.282, 23.299], [0.576, 1.238, 20.73], [10.408, 10.01, 25.338], [9.736, 1.436, 24.985], [5.738, 5.422, 19.311], [0.141, 8.275, 23.252], [9.533, 2.607, 21.16], [9.503, 4.773, 24.852], [5.582, 1.877, 19.308], [8.696, 8.561, 18.197], [1.512, 3.194, 21.584], [5.432, 4.807, 23.278], [6.616, 6.631, 21.824], [2.996, 6.64, 25.223], [7.924, 4.588, 23.668], [5.172, 1.405, 21.201], [0.5, 3.099, 25.132], [8.369, 6.466, 25.313], [6.656, 10.044, 23.612], [4.006, 6.268, 16.076], [7.562, 0.389, 18.682], [5.312, 0.85, 14.147], [1.172, 5.156, 17.726], [5.464, 1.384, 23.376], [4.992, 7.984, 21.031], [4.14, 8.322, 24.733], [1.829, 3.095, 23.606], [5.899, 4.742, 21.224], [2.652, 8.349, 23.319], [1.541, 10.046, 23.689], [7.889, 3.508, 17.73], [4.191, 1.136, 24.986], [3.057, 9.711, 18.834], [6.738, 10.373, 21.529], [9.562, 8.115, 24.89], [0.309, 6.526, 25.194], [5.226, 8.559, 23.02], [2.73, 4.887, 23.378], [4.126, 3.399, 20.914], [5.717, 1.826, 25.994], [2.653, 4.892, 20.777], [6.384, 8.116, 19.602], [8.587, 3.046, 25.694], [6.866, 6.414, 23.795], [9.994, 4.487, 21.208], [7.975, 0.956, 24.264], [3.117, 5.111, 18.772], [4.259, 5.023, 24.887], [4.518, 6.641, 18.007], [4.151, 6.098, 21.363], [3.751, 7.511, 12.969], [6.655, 2.822, 21.408], [3.416, 3.1, 25.056], [9.648, 10.216, 20.782], [6.421, 6.505, 17.089], [1.314, 6.492, 21.521], [5.488, 6.852, 25.17], [2.67, 1.231, 23.464], [1.623, 6.55, 23.625], [7.964, 9.412, 19.944], [4.265, 10.111, 20.51], [5.948, 4.379, 25.674], [0.088, 4.869, 23.174], [0.067, 8.183, 17.628], [6.419, 6.61, 13.991], [0.34, 8.385, 21.079], [6.777, 2.893, 24.754], [1.172, 8.764, 19.323], [7.138, 1.915, 15.569], [3.637, 7.798, 19.555], [9.952, 6.261, 18.132], [10.123, 1.602, 18.874], [0.755, 4.644, 19.69], [9.486, 6.099, 11.175], [7.807, 4.46, 15.343], [4.097, 9.899, 12.722], [5.8, 6.658, 11.797], [7.614, 4.882, 11.735], [7.817, 6.343, 18.725], [5.836, 9.018, 11.89], [2.1, 1.069, 19.314], [4.284, 5.071, 13.083], [4.16, 6.656, 10.33], [0.736, 1.423, 17.107], [1.443, 9.752, 16.972], [2.031, 5.834, 11.624], [9.079, 7.654, 20.613], [4.217, 8.645, 17.354], [7.926, 2.289, 19.484], [1.943, 6.107, 14.199], [9.622, 2.383, 16.087], [1.878, 3.212, 17.289], [5.697, 10.186, 16.344], [1.48, 10.086, 21.663], [8.161, 9.637, 11.794], [6.721, 3.01, 13.179], [5.633, 5.034, 15.156], [8.461, 7.514, 14.636], [3.944, 2.78, 18.212], [2.691, 8.119, 15.512], [4.91, 3.62, 16.626], [9.719, 9.312, 13.47], [3.96, 0.682, 17.438]]}, "structure_after_r2SCAN": {"cell_angstrom": [10.5, 10.5, 31.0], "elements": "Si Si O O Si O Si O Si Si O O O O O O Si O O Si O O Si O O O O O Si O O O O Si O O Si Si O O Si O Si Si O O Si Si O O O O O O Si O O O O O O O Si O O Si O Si Si O O Si O O O O O O Hf O Hf O O O Hf O O O O O O O Hf O O Hf O O O Hf O Hf Hf Hf Hf O Hf O Hf Hf O Hf O O O O O Hf O O Hf Hf O O Hf Hf O O O O O O O O O Hf Hf O O O Hf O Hf Hf O O O O O O Ce O Ce Ce O Ce O O O O Ce O O O O Ce O O O Ce O Ce O Ce Ce Ce Ce O O O", "tags": "010100001110000111011110010011111110011000011100010101100011100111101110222111122111211111221222111121221221211221212112212121111211122211211112111111111111111111111111111111111111", "positions_angstrom": [[4.026, 0.804, 5.976], [6.786, 1.539, 14.04], [7.85, 9.579, 5.13], [8.094, 7.49, 12.291], [6.425, 9.243, 5.887], [7.815, 1.216, 8.343], [9.622, 6.257, 5.805], [5.628, 2.714, 8.623], [0.579, 5.147, 14.37], [2.79, 2.294, 10.688], [0.905, 3.71, 13.746], [0.784, 2.546, 5.285], [5.471, 4.987, 5.336], [0.204, 5.222, 5.104], [9.85, 6.064, 7.423], [0.591, 10.218, 11.487], [7.196, 2.532, 9.033], [1.591, 9.815, 9.101], [6.724, 6.075, 7.397], [7.146, 5.402, 8.78], [10.266, 4.744, 9.662], [3.658, 3.615, 10.185], [0.388, 2.604, 12.715], [9.876, 7.841, 5.458], [8.093, 5.905, 5.295], [2.273, 8.222, 10.838], [2.8, 4.302, 5.224], [1.184, 4.244, 7.297], [7.788, 3.268, 11.969], [7.364, 2.38, 10.662], [1.715, 6.242, 8.987], [2.229, 1.854, 9.235], [10.321, 7.831, 15.673], [4.662, 3.961, 8.952], [5.75, 5.018, 9.561], [3.598, 0.368, 7.509], [8.024, 10.09, 8.253], [2.572, 6.691, 10.314], [9.38, 2.984, 12.228], [4.524, 2.376, 5.82], [1.084, 0.961, 5.588], [5.212, 10.276, 5.503], [9.383, 9.387, 5.699], [0.98, 9.075, 10.381], [0.326, 4.966, 15.913], [3.586, 1.124, 11.48], [1.238, 4.073, 5.685], [2.177, 0.593, 8.298], [4.113, 4.438, 7.476], [7.204, 9.047, 15.445], [6.049, 7.687, 5.489], [9.935, 5.924, 13.52], [2.629, 0.649, 5.107], [7.822, 6.477, 9.757], [3.057, 6.033, 12.933], [6.734, 9.429, 7.489], [9.28, 9.691, 7.304], [1.032, 0.646, 7.176], [7.876, 3.943, 8.551], [1.45, 2.679, 11.512], [10.235, 8.05, 10.412], [10.432, 10.447, 5.006], [4.257, 4.004, 5.919], [1.865, 6.832, 17.341], [7.809, 0.676, 13.157], [0.553, 10.131, 13.136], [8.117, 9.601, 9.748], [0.467, 5.274, 8.317], [8.232, 3.054, 16.233], [0.396, 1.202, 13.536], [1.93, 9.56, 13.746], [6.55, 6.152, 5.802], [5.323, 9.63, 25.173], [7.788, 8.21, 23.831], [2.773, 9.753, 25.287], [4.278, 9.213, 14.918], [8.136, 4.56, 20.398], [0.091, 1.067, 23.279], [0.469, 1.008, 20.756], [10.296, 9.781, 25.33], [9.624, 1.206, 24.977], [5.675, 5.158, 19.283], [0.023, 8.026, 23.235], [9.454, 2.405, 21.154], [9.391, 4.544, 24.844], [5.551, 1.674, 19.312], [8.654, 8.337, 18.132], [1.419, 2.974, 21.572], [5.316, 4.596, 23.258], [6.537, 6.409, 21.802], [2.884, 6.411, 25.214], [7.812, 4.358, 23.66], [5.095, 1.172, 21.198], [0.388, 2.87, 25.123], [8.257, 6.236, 25.304], [6.544, 9.815, 23.604], [4.008, 6.166, 16.055], [7.453, 0.158, 18.634], [5.369, 0.8, 14.185], [1.172, 4.962, 17.707], [5.352, 1.154, 23.368], [4.928, 7.782, 21.019], [4.027, 8.093, 24.725], [1.717, 2.866, 23.598], [5.824, 4.529, 21.218], [2.54, 8.12, 23.311], [1.429, 9.816, 23.68], [7.881, 3.414, 17.799], [4.079, 0.906, 24.978], [2.992, 9.513, 18.819], [6.637, 10.127, 21.494], [9.45, 7.885, 24.882], [0.197, 6.296, 25.186], [5.12, 8.334, 23.012], [2.618, 4.658, 23.37], [4.043, 3.177, 20.87], [5.605, 1.597, 25.985], [2.589, 4.67, 20.762], [6.296, 7.865, 19.558], [8.475, 2.816, 25.686], [6.753, 6.185, 23.787], [9.962, 4.287, 21.192], [7.863, 0.726, 24.256], [3.084, 4.924, 18.755], [4.147, 4.794, 24.879], [4.478, 6.469, 18.015], [4.071, 5.891, 21.325], [3.736, 7.508, 13.042], [6.579, 2.602, 21.425], [3.304, 2.87, 25.048], [9.527, 9.981, 20.778], [6.386, 6.322, 17.08], [1.179, 6.226, 21.5], [5.376, 6.622, 25.161], [2.557, 1.002, 23.456], [1.511, 6.32, 23.616], [7.876, 9.17, 19.874], [4.178, 9.919, 20.504], [5.836, 4.149, 25.665], [-0.016, 4.636, 23.172], [0.056, 7.962, 17.653], [6.502, 6.53, 13.992], [0.22, 8.155, 21.08], [6.665, 2.663, 24.746], [1.099, 8.563, 19.347], [7.219, 1.849, 15.604], [3.57, 7.609, 19.54], [9.941, 6.058, 18.098], [10.016, 1.336, 18.906], [0.708, 4.398, 19.646], [9.509, 6.083, 11.16], [7.885, 4.403, 15.414], [4.114, 9.859, 12.787], [5.882, 6.611, 11.78], [7.621, 4.848, 11.752], [7.78, 6.049, 18.681], [5.885, 8.956, 11.927], [1.994, 0.862, 19.31], [4.354, 5.071, 13.032], [4.173, 6.68, 10.376], [0.742, 1.229, 17.208], [1.512, 9.548, 17.04], [2.069, 5.803, 11.627], [8.992, 7.414, 20.546], [4.235, 8.497, 17.369], [7.856, 2.086, 19.52], [1.99, 6.012, 14.189], [9.687, 2.333, 16.219], [1.891, 3.023, 17.298], [5.708, 10.037, 16.405], [1.364, 9.854, 21.667], [8.146, 9.595, 11.798], [6.762, 2.962, 13.224], [5.678, 4.946, 15.144], [8.528, 7.465, 14.631], [3.985, 2.656, 18.19], [2.677, 7.993, 15.53], [4.947, 3.518, 16.597], [9.738, 9.247, 13.46], [3.929, 0.537, 17.467]]}, "run_times": ["melt and quench of 2 cells with the learned potential PET-MAD, 64 runs (180 atoms): 2,544 to 5,465 s each on 4 vCPUs (AMD EPYC, Intel Xeon).", "r²SCAN relaxation, 127 runs (180 atoms): 558 to 12,392 s each on 16 vCPUs (AMD EPYC, Intel Xeon).", "HSE06 single point, 4 runs (180 atoms): 775 to 987 s each on 16 vCPUs (AMD EPYC, Intel Xeon)."]}